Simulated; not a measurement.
{"formula": "Ca4MgTe5", "space_group": "R-3m", "property": "refractive index and optical absorption", "method": {"name": "r²SCAN+rVV10 by independent particles, moved to HSE06's gap, without excitons, local fields, phonons or spin–orbit coupling", "program": "dft", "known_error": "In our tests on 54 crystals with direct gaps over 1.2 eV, it missed the refractive index measured below the gap by 3% on average, while Abbe numbers were about a quarter too high, and absorption near the edge was often only half the measured."}, "notes": ["If p, d or f levels of Te form a band edge, spin–orbit coupling mixes them, which can brighten a weak or forbidden transition, though not one that parity forbids, and can shrink the spread between polarisations.", "The onsets share the error of HSE06's gap. In our tests on 150 semiconductors to which it gave 1 to 4 eV, HSE06 missed the measured gap by 0.3 eV on average, and was up to about 1 eV too narrow in ionic ones.", "Coordinates of k are in the reciprocal axes of the conventional cell.", "The remaining notes are on the crystal's structure and ground state.", "The gap in r²SCAN+rVV10 is typically 20 to 30% too narrow, by our tests.", "With spin–orbit coupling a gap in r²SCAN+rVV10 is usually too narrow, so it needn't be nearer the real one than the gap without."], "caution": "Some of these results are doubtful; see the notes after them.", "structure": {"cell": {"a": 4.426, "c": 54.367}, "sites": [["Ca", "6c", 0, 0, 0.2008], ["Ca", "6c", 0, 0, 0.3978], ["Mg", "3a", 0, 0, 0], ["Te", "3b", 0, 0, 0.5], ["Te", "6c", 0, 0, 0.0985], ["Te", "6c", 0, 0, 0.3036]], "relaxed_in": "r²SCAN+rVV10", "starting_structure": "a calculated one from the Alexandria database"}, "values": {"refractive_index_at_long_wavelengths": 2.48, "electronic_permittivity": 6.15, "refractive_index_at_589_nm": 2.66, "refractive_index_at_589_nm_by_polarisation": {"across c": 2.66, "along c": 2.67}, "birefringence_at_long_wavelengths": 0.004, "birefringence_at_589_nm": 0.006, "abbe_number": null, "onset_of_direct_absorption_at_1_per_μm_eV": 3.44, "onset_above_band_gap_eV": 1.13, "onset_of_direct_absorption_at_10_per_μm_eV": 3.6, "direct_absorption_at_589_nm_per_μm": 0, "efficiency_of_an_ideal_solar_cell_0.5_μm_thick_by_direct_absorption_percent": 1.2}, "ground_state": {"method": "r²SCAN+rVV10", "program": "dft", "energy_above_hull_meV_per_atom": 18, "magnetic_order": "none"}, "notes_on_the_results": {"notes": ["Every transition is moved up by 0.42 eV, which makes the least direct gap 3.18 eV, as in HSE06. The band gap in HSE06 is 2.31 eV, and without phonons nothing is absorbed between the two.", "The transition across r²SCAN+rVV10's least direct gap, at the zone-boundary point k = (0, 0.5, 1), is forbidden or nearly so: its Kane energy 2|p|²/m is under 0.01 eV. The first transition at that point whose mean Kane energy is 1 eV or more lies 0.31 eV higher.", "Some polarisation reaches 1 per μm at 3.38 eV, and at 3.46 eV all of them do, a spread of 0.09 eV. By axis, it is first reached at 3.38 eV across c and 3.46 eV along c.", "Up to 10 eV, the mean ε₂, smoothed by 0.1 eV, has a peak of 12 at 4.7 eV.", "The mean index rises by 0.1571 from 656 to 486 nm, for an Abbe number of 10.6, which doesn't count, since with phonons the crystal would absorb some of that light across its indirect gap.", "Sunlight (AM1.5G) offers 8.9 mA/cm² above the band gap of 2.31 eV, of which a film 500 nm thick on a mirror, with no reflection at its front, absorbs 0.7 by direct transitions. With only the radiative loss of a perfect absorber with that gap, a film's efficiency would be 1.2%. With so indirect a gap a real film also absorbs with a phonon's help, as silicon does, and could be far more efficient.", "Spin–orbit coupling, which is left out, narrows the least direct gap by 0.15 eV, and may move the onsets by as much."]}, "run_times": {"this_property": ["HSE06 single point with band energies (10 atoms, 25 k-points, bands at 3 k-points): 18 s on 16 vCPUs (AMD EPYC).", "r²SCAN+rVV10 single point with independent-particle optics, 2 runs (10 atoms, 64 k-points): 28 s (1 k-point for the optics, 43 empty bands) and 5.0 min (74 empty bands, k·p interpolation between the k-points) on 4 vCPUs (AMD EPYC).", "Together these used 27 vCPU-minutes."]}}